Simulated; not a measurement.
{"formula": "Sr3Ta4O12", "space_group": "Im-3", "property": "electron–phonon coupling and superconductivity", "method": {"name": "Harmonic phonons and their coupling to the electrons by linear response in PBEsol, with spin–orbit coupling, and then the isotropic Eliashberg equations, with an assumed μ* of 0.13, the conventional value (arXiv:cond-mat/9604124), which we take at the phonons' root mean square energy", "program": "dft", "known_error": "In our tests on 11 heavy superconductors it gave 0.4 to 3.4 times the measured transition temperatures, and typically 0.8 times."}, "notes": ["The mesh of phonons stands for a supercell 14 Å wide. The electrons' smearing of 0.4 eV, with which the phonons were calculated, can hide a weak charge-density wave. For the sums over the Fermi surface, the phonons and their coupling were interpolated onto a much denser mesh.", "A transition temperature of zero means that none was found down to 0.1 K.", "It's in PBEsol since we don't run r²SCAN's linear response with spin–orbit coupling."], "caution": "Some of these results are doubtful; see the notes after them.", "values": {"electron_phonon_coupling_lambda": 0.21, "lambda_by_the_element_that_moves": {"Sr": 0.03, "Ta": 0.04, "O": 0.14}, "three_lowest_branches_share_of_lambda_percent": 8, "most_strongly_coupled_share_of_the_zone_that_gives_half_of_lambda_percent": 44, "superconducting_temperature_K": 0.0, "superconducting_temperature_at_other_mu_star_K": {"0.10": 0, "0.16": 0}, "superconducting_temperature_anisotropic_K": 0.0, "sommerfeld_coefficient_with_phonon_enhancement_mJ_per_K2_per_mol_of_formula_units": 9.7, "states_of_both_spins_at_fermi_level_per_eV_per_atom": 0.18, "plasma_energy_eV": 3.7, "root_mean_square_fermi_speed_1e6_m_per_s": 0.63, "coupling_weighted_logarithmic_mean_phonon_energy_meV": 32, "coupling_weighted_root_mean_square_phonon_energy_meV": 48, "lambda_times_mean_square_phonon_energy_meV2": 470, "phonon_energy_below_which_half_of_lambda_lies_meV": 37, "highest_phonon_energy_meV": 110}, "structure": {"cell": {"a": 7.988}, "sites": [["Sr", "6b", 0, 0.5, 0.5], ["Ta", "8c", 0.25, 0.25, 0.25], ["O", "24g", 0, 0.2496, 0.2619]], "relaxed_in": "r²SCAN", "starting_structure": "a calculated one from the Alexandria database"}, "ground_state": {"method": "r²SCAN", "program": "dft", "energy_above_hull_meV_per_atom": 26, "magnetic_order": "none"}, "notes_on_the_results": {"notes": ["The values aren't for the structure given, but for the one to which it relaxes again in PBEsol without spin–orbit coupling, where its volume is 0.9% smaller.", "With an eighth of the points on the mesh for the Fermi surface, λ comes out within 1%. The full mesh's density of states is within 3% of the converged one. The phonons' own mesh wasn't refined."]}, "run_times": {"this_property": ["PBEsol single point (19 atoms, 32 k-points): 10 s on 4 vCPUs (AMD EPYC 7R32).", "PBEsol relaxation, 2 runs (19 atoms): 14 s (7×7×7 k-mesh, 2 steps) and 21 s (6×6×6 k-mesh, 9 steps) on 4 vCPUs (Intel Xeon 6975P-C).", "PBEsol+SOC DFPT electron–phonon coupling with its ground state, Boltzmann resistivity and Eliashberg equations (19 atoms, 4×4×4 k-mesh, 2×2×2 q-mesh, 12×12×12 fine k- and q-mesh): 68 min on 60 vCPUs (AMD EPYC).", "Together these used 68 vCPU-hours."]}}